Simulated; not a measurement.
{"formula": "K2Cr2US6", "space_group": "C2/m", "property": "magnetic ground state among collinear orders", "method": {"name": "r²SCAN", "program": "dft", "known_error": "On compounds of Ce, Yb and the actinides in our tests, it told rightly whether a magnet has a net moment or is an antiferromagnet in 29 of 41, and gave moments to 30 of 43 that have no magnetic order. Its competing phases and elements may have used any of our builds. Put on one zero, their energies agreed within 0.13 meV per atom in nine of ten, but about one magnetic run in fifty ended in another state."}, "notes": ["The moments are spins alone, and a site's is that within a sphere whose radius is about 0.4 of its atom's shortest bond.", "A label such as S1 counts that element's sites, in the structure's order.", "The values with spin–orbit coupling rest on a further run, with no atom moved and the spins started along c. All the others leave it out. A small change in an actinide's spin doesn't show that the coupling matters little.", "A partly filled 5f shell has several states in r²SCAN, and a calculation can end in one that is up to 0.1 eV per atom above the lowest, with another gap and another ranking of the magnetic orders.", "The moments on uranium are the spins alone, without the orbital moment, which opposes the spin and is usually as large or larger. The real moments on uranium, and their order, may be quite different, or they may vanish.", "r²SCAN puts the filled 5f levels of uranium too high and the empty ones too low, so the real gap may be much wider than r²SCAN's.", "The ground state's two gaps alone don't show whether spin–orbit coupling has inverted the bands."], "caution": "Some of these results are doubtful; see the notes after them.", "values": {"magnetic_order": "ferromagnetic", "kind_of_order_is_decided_in_this_method": false, "net_moment_μB_per_formula_unit": 8.0, "magnetisation_T": 0.35, "site_moments_μB": {"Cr": 2.84, "U": 1.89, "S1": -0.08, "S2": -0.07}, "with_spin_orbit": {"sizes_of_spin_moments_μB": {"Cr": 2.85, "U": 1.74}, "net_spin_moment_μB_per_formula_unit": 7.88}, "without_it_on_the_same_k_points": {"sizes_of_spin_moments_μB": {"Cr": 2.84, "U": 1.9}, "net_spin_moment_μB_per_formula_unit": 8.0}, "list_of_orders": [{"order": "parallel spins", "energy_meV_per_magnetic_atom": 0}, {"order": "spins opposed in none of the Cr–Cr pairs at 3.66 Å and half at 7.76 Å", "energy_meV_per_magnetic_atom": 0.0}, {"order": "spins opposed in none of the Cr–Cr pairs at 3.66 Å and all at 7.76 Å", "energy_meV_per_magnetic_atom": 0.0}, {"order": "spins opposed in all of the Cr–Cr pairs at 3.66 Å and all at 7.76 Å", "energy_meV_per_magnetic_atom": 15.7}, {"order": "Cr opposed to U", "energy_meV_per_magnetic_atom": 65}]}, "structure": {"cell": {"a": 6.301, "b": 11.173, "c": 7.761, "beta": 105.26}, "sites": [["K", "4g", 0, 0.1615, 0], ["Cr", "4h", 0, 0.3333, 0.5], ["U", "2c", 0, 0, 0.5], ["S", "4i", 0.3027, 0, 0.314], ["S", "8j", 0.2372, 0.1812, 0.6835]], "relaxed_in": "r²SCAN", "starting_structure": "a calculated one from the Alexandria database"}, "ground_state": {"method": "r²SCAN", "program": "dft", "energy_above_hull_meV_per_atom": 19}, "notes_on_the_results": {"notes": ["By their coarse meshes of k-points, the list's energies can be several meV off.", "The magnetic order is undecided, since the lowest states are too close to rank with confidence. One of them has opposed spins and no net moment, and the values are for another.", "This is the lowest state found from 17 collinear starts. The list's distances and energies, per Cr or U atom, are from rougher runs with fewer k-points, on the structure relaxed from parallel spins. With the full k-points, and relaxed only where that promised a gain, the best other state (spins opposed in none of the pairs at 3.66 Å and all at 7.76 Å) lies within 0.1 meV per Cr or U atom of it. An order that turns over less often, as with two layers up and two down, or unevenly, as with one spin in four, lies closer to parallel spins, at 0.0 meV per Cr or U atom with the full k-points, but isn't counted as the best other state. The list leaves out further states, from +15.9 up."]}}